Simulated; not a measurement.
{"formula": "MgSeO3·6H2O", "space_group": "R3", "property": "lattice thermal conductivity", "of": {"temperature_K": 300}, "method": {"name": "the phonons' Boltzmann equation with three-phonon, four-phonon and isotope scattering, and wave-like tunnelling between branches, on forces from r²SCAN+rVV10", "program": "The DFT code, phono3py 4.13 and FourPhonon 1.3, with our own scripts for the force constants", "known_error": "In our tests near 300 K, some in PBEsol, crystals that were too anharmonic for this method or had imaginary modes came out at 0.3 to 4 times the measured value."}, "notes": ["The crystal is taken as perfectly ordered, and any mixing of its elements on one kind of site, as in a solid solution, would usually lower the conductivity, and greatly if their masses differ widely.", "An element's sites are numbered in the order in which the structure lists them.", "Wavevectors q are in the reciprocal axes of the conventional cell.", "The remaining notes are on the crystal's structure and ground state.", "In a crystal of molecules, the gap in r²SCAN+rVV10 was typically 35 to 45% narrower than by G₀W₀ in our tests."], "caution": "Some of these results are doubtful; see the notes after them.", "structure": {"cell": {"a": 8.878, "c": 8.691}, "sites": [["Mg", "3a", 0, 0, -0.0031], ["H", "9b", 0.0204, 0.4148, 0.7899], ["H", "9b", 0.0214, 0.1794, 0.2558], ["H", "9b", 0.0318, 0.5543, 0.5031], ["H", "9b", 0.1284, 0.7619, 0.4991], ["Se", "3a", 0, 0, 0.5311], ["O", "9b", 0.0059, 0.8093, 0.8686], ["O", "9b", 0.0536, 0.1912, 0.4408], ["O", "9b", 0.1472, 0.4776, 0.8111]], "relaxed_in": "r²SCAN+rVV10", "starting_structure": "a calculated one from the Materials Project"}, "values": {"conductivity_W_per_m_K": null}, "ground_state": {"method": "r²SCAN+rVV10", "program": "dft", "energy_above_hull_meV_per_atom": 0, "magnetic_order": "none"}, "notes_on_the_results": {"notes": ["The conductivity isn't settled, since the calculation gives its phonons a mean width of 36.0% of their frequencies, counting none as over 100%, which is too wide for the method, whose limit is 8%. That width may be the method's error, since the crystal has stiff bonds, with phonons up to 3501 cm⁻¹, and where such bonds swing, as in a molecular ion, this method can overstate four-phonon scattering. Without four-phonon scattering, whose calculated rates are unsure once they are so high, the mean width would be 5.4%. The fitted force constants give no imaginary phonon.", "Much of the heat would pass by tunnelling between modes, which this method overestimates in a crystal of weakly bound layers, chains or molecules. The solution itself came to 1.71 W/(m K), as a mean over directions. That and the figures below may be far off, and count as no values. In our tests, crystals that were too anharmonic mostly came out at 0.4 to 0.9 times their measured conductivities, but CuI at 4 times. The force constants were fitted to the forces in 92 randomly displaced supercells, with Born charges found by perturbation theory with r²SCAN.", "By direction, the solution came to 1.97 W/(m K) in the plane of a and b, and 1.19 along c. The lowest isn't settled, since much of it is tunnelling between modes, which this method overestimates across weakly bound layers or chains. The middle principal value, 1.97, may be too high, since 92% of it is tunnelling between modes, which this method overestimates across weakly bound chains or molecules.", "The heat capacity is 2.34 MJ/(m³ K). In displacements as large as classical thermal motion's, the cubic forces are 23% of the harmonic ones. The strongest bonds set that figure, which says little of a loosely held atom. Over all the modes, most of which carry little heat, the phonons' widths are on average 36.0% of their frequencies, and would be 5.4% without four-phonon scattering. Four-phonon collisions make 58% of the scattering of those that carry the heat.", "Half of the heat is carried by phonons below 176 cm⁻¹, and nine tenths below 393, in a spectrum that reaches 3501 and whose widest gap runs from 1733 to 2994. Half is carried by free paths of over 0.33 nm, in modes that hold 7.8% of the heat capacity. Half is carried by phonons that are faster than 1.5 km/s, and half by those that live longer than 0.25 ps. These medians follow whichever modes still carry the heat, so more scattering can raise them.", "By frequency, in steps of 50 cm⁻¹ from zero, the shares of the heat are 27, 8, 7, 15, 12, 9, 7, 8 and 5%, with 3% above 450. By branch, counted from the lowest at each wavevector, the first 6 carry 7, 16, 10, 2, 1 and 1%, and the other 63 together 64%.", "These are the 8 modes with the largest shares of the heat on this mesh of 375 wavevectors, each with its number of equivalent wavevectors, its frequency, speed and lifetime, and their joint share: branch 2 at q = (1/5, 0, 0), ×6, 23 cm⁻¹, 2.4 km/s, 1.9 ps, 5.1%; branch 3 at q = (1/5, 0, 0), ×6, 47 cm⁻¹, 4.6 km/s, 0.29 ps, 2.7%; branch 2 at q = (0, 1/5, 1/5), ×6, 28 cm⁻¹, 2.3 km/s, 0.94 ps, 1.9%; branch 1 at q = (1/5, 0, 0), ×6, 15 cm⁻¹, 1.9 km/s, 1.2 ps, 1.9%; branch 3 at q = (0, 0, 1/5), ×2, 28 cm⁻¹, 3.4 km/s, 1.1 ps, 1.8%; branch 3 at q = (1/5, 0, 1/5), ×6, 50 cm⁻¹, 3.4 km/s, 0.39 ps, 1.7%; branch 2 at q = (1/5, 1/5, 0), ×6, 36 cm⁻¹, 2.0 km/s, 1.2 ps, 1.6%; branch 2 at q = (1/5, 0, 1/5), ×6, 28 cm⁻¹, 2.1 km/s, 0.70 ps, 1.2%. The modes nearest Γ also stand for the longer waves that the mesh misses, so their shares, and those of the lowest frequencies, depend on the mesh. The four-phonon rates are sampled at random, so the lifetime and share of a mode that is scattered mostly that way can be far off.", "It would be 31% higher without four-phonon scattering, the same with one isotope of each element, and the same by relaxation times, which treat every collision as resisting the flow. Tunnelling between modes gives 92% of it, or 1.6 W/(m K), which is left out of the shares of the heat above. In grains of 100 nm, whose walls scatter every phonon, it is 1.71 W/(m K), or 100% as much. That includes 1.6 W/(m K) of tunnelling, which was calculated again with the walls' scattering added to the modes' widths. Of the heat in those grains, tunnelling aside, half is carried below 178 cm⁻¹ and nine tenths below 393, and the lowest three branches carry 32%. Tunnelling isn't calculated again for the mean values without four-phonon scattering and with one isotope of each element, but is held at 1.6 W/(m K).", "By the fitted force constants, the lowest optical mode at Γ is 94 cm⁻¹, with 63% of its kinetic energy on O (23% on O2 and 21% on O1) and 26% on Se; and the lowest mode of the waves that double the cell, at q = (1/2, 0, 1/2), is 36 cm⁻¹, with 59% of its kinetic energy on O (27% on O1 and 17% on O2) and 37% on Se. Under 40 cm⁻¹ the fit can be off by tens of cm⁻¹, and can hide a weak instability. A mode can be low because its atoms are heavy, so these shares needn't show which atom is held most loosely.", "At 300 K its phonons are strongly damped. Heat then also shifts their frequencies, which is left out, and can change the value by a third or more. The widths and the four-phonon share may be too high, and the conductivity too low, since the crystal has stiff bonds, with phonons up to 3501 cm⁻¹, and where such bonds swing, as in a molecular ion, this method can overstate four-phonon scattering. Hydrogen's zero-point motion is large, and its effect on the force constants is left out. In our test, r²SCAN gave LiH 1.5 times its measured conductivity, and NaH 3 times a pressed pellet's.", "A separate calculation of its harmonic spectrum, by frozen waves, found no imaginary mode at its own wavevectors.", "The remaining notes are on the crystal's structure and ground state.", "Learned potentials relaxed some other structures of this formula and put them higher, and DFT didn't calculate them, so one may still be lower."]}, "run_times": {"this_property": ["Drawing of randomly displaced supercells: 4 s on 4 vCPUs (AMD EPYC).", "r²SCAN+rVV10 single point, 96 runs: from 5 s (92 atoms, 4 k-points) to 31 s (92 atoms, 2×2×2 k-mesh) on 16 vCPUs, summing to 14 min.", "r²SCAN DFPT permittivity and Born charges with their ground state (23 atoms, 54 k-points, further k-points of its own for the field's response): 10 s on 16 vCPUs (AMD EPYC).", "phono3py and FourPhonon, phonon Boltzmann transport with three-phonon scattering and randomly sampled four-phonon processes, after a fit of force constants to given forces (23 atoms, 375 three-phonon q-points): 8.2 min on 16 vCPUs (AMD EPYC).", "Together these used 6.0 vCPU-hours."]}}